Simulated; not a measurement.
{"formula": "TiVCu4Al2", "space_group": "P4/mmm", "property": "electric field gradients and quadrupole couplings", "method": {"name": "r²SCAN", "program": "dft", "known_error": "In our tests on 74 crystals, none a known magnet or with a U, 83 quadrupole couplings lay typically 10% from the measured ones, but small ones can be far off, and in four salts with nearly degenerate d orbitals Fe's Mössbauer splittings were mostly 1.6 to 3 times too large."}, "notes": ["The gradients are for atoms at rest. Vzz is the tensor's principal value of largest size. A coupling is the size of eQVzz/h, for the isotope's tabulated quadrupole moment Q (Stone, IAEA, INDC(NDS)-0833, 2021). A site's number counts its element's sites in the structure's order.", "At Ti, V, Al1 and Al2, a coarser mesh of k-points may change the gradient by up to a quarter, or by 0.04 × 10²¹ V/m² where it is small.", "The remaining notes are on the crystal's structure and ground state.", "r²SCAN can give a metal moments that are too large, or that the real one lacks, and can choose the wrong order."], "caution": "Some of these results are doubtful; see the notes after them.", "structure": {"cell": {"a": 4.223, "c": 5.935}, "sites": [["Ti", "1a", 0, 0, 0], ["V", "1d", 0.5, 0.5, 0.5], ["Cu", "4i", 0, 0.5, 0.2467], ["Al", "1b", 0, 0, 0.5], ["Al", "1c", 0.5, 0.5, 0]], "relaxed_in": "r²SCAN", "starting_structure": "a calculated one from the Open Quantum Materials Database"}, "values": {"sites": {"Ti": {"Vzz_1e21_V_per_m2": -0.08, "asymmetry": 0.95, "isotope": "49Ti", "quadrupole_coupling_size_MHz": 0.457, "highest_NQR_line_MHz": 0.088}, "V": {"Vzz_1e21_V_per_m2": 1.14, "asymmetry": 0.99, "isotope": "51V", "quadrupole_coupling_size_MHz": 1.44, "highest_NQR_line_MHz": 0.275}, "Cu": {"Vzz_1e21_V_per_m2": 1.24, "asymmetry": 0.45, "Vzz_axis": "at right angles to c", "isotope": "63Cu", "quadrupole_coupling_size_MHz": 6.61, "highest_NQR_line_MHz": 3.41}, "Al1": {"Vzz_1e21_V_per_m2": -0.73, "asymmetry": 0.63, "isotope": "27Al", "quadrupole_coupling_size_MHz": 2.6, "highest_NQR_line_MHz": 0.731}, "Al2": {"Vzz_1e21_V_per_m2": 0.64, "asymmetry": 0.27, "isotope": "27Al", "quadrupole_coupling_size_MHz": 2.28, "highest_NQR_line_MHz": 0.674}}}, "ground_state": {"method": "r²SCAN", "program": "dft", "energy_above_hull_meV_per_atom": 59, "magnetic_order": "antiferromagnetic"}, "notes_on_the_results": {"notes": ["By Löwdin's projections, Cu's d orbitals hold 9.69 electrons, and dxy + dx²−y² − (dxz + dyz)/2 − dz² is +0.01, with z along the axis of Vzz. These counts move charge from anions to cations, so they compare only between sites with like neighbours, and to about 0.03 electron. A positive imbalance makes Vzz more positive, but uneven p orbitals, which aren't counted, often outweigh it.", "The gradients are those of the magnetic state, whose order, uneven filling of the orbitals or slight distortion can give a site a gradient or an asymmetry that the structure's symmetry forbids. Where it makes a site's atoms differ, the largest is given. Vzz runs from −0.69 to +1.24 at Cu. An NQR line leaves out the hyperfine field of that order, which would split it.", "Where the asymmetry is near 1, Vzz's sign and axis say little.", "The remaining notes are on the crystal's structure and ground state.", "In its magnetic order, a distortion strains the crystal by up to 0.4%, which is averaged out in the structure that is given."]}, "run_times": {"this_property": ["r²SCAN single point with electric field gradients, 2 runs (16 atoms, spin-polarised): 32 s (432 k-points) and 50 s (864 k-points) on 16 vCPUs (AMD EPYC).", "r²SCAN single point (16 atoms, 432 k-points, spin-polarised): 40 s on 16 vCPUs (AMD EPYC).", "Together these used 33 vCPU-minutes."]}}